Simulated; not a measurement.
{"formula": "Cs2RaI4", "space_group": "C2/m", "property": "electric field gradients and quadrupole couplings", "method": {"name": "r²SCAN+rVV10", "program": "dft", "known_error": "In our tests on 74 crystals, 83 quadrupole couplings of various elements lay typically 10% from the measured ones, and within 25% four times in five, though small ones can be far off."}, "notes": ["The gradients are for atoms at rest. Vzz is the tensor's principal value of largest size. A coupling is the size of eQVzz/h, for the isotope's tabulated quadrupole moment Q (Stone, IAEA, INDC(NDS)-0833, 2021). A site's number counts its element's sites in the structure's order.", "Spin–orbit coupling is left out, which can move the gradients at and beside I. In our tests it moved some heavy elements' by next to nothing, and Bi's in Bi₂Se₃ by over half.", "We haven't compared a gradient at Ra with measurement, so the known error doesn't cover it.", "The remaining notes are on the crystal's structure and ground state.", "Nearly all the compounds of Ra from which the hull is built are copies of like elements' compounds, so a missing competing phase is likelier than usual.", "The gap of a halide in r²SCAN+rVV10 is typically 25 to 35% too narrow, by our tests.", "With spin–orbit coupling a gap in r²SCAN+rVV10 is usually too narrow, so it needn't be nearer the real one than the gap without."], "structure": {"cell": {"a": 14.34, "b": 5.296, "c": 10.46, "beta": 114.59}, "sites": [["Cs", "4i", 0.3502, 0, 0.3349], ["Ra", "2a", 0, 0, 0], ["I", "4i", 0.0742, 0, 0.3631], ["I", "4i", 0.3241, 0, 0.924]], "relaxed_in": "r²SCAN+rVV10", "starting_structure": "a guess, made by putting other elements into another crystal's structure, with its cell estimated from like compounds, by learned potentials and a fit to DFT's volumes"}, "values": {"sites": {"Cs": {"Vzz_1e21_V_per_m2": 2.72, "asymmetry": 0.55, "isotope": "133Cs", "quadrupole_coupling_size_MHz": 0.226, "highest_NQR_line_MHz": 0.047}, "Ra": {"Vzz_1e21_V_per_m2": 12.7, "asymmetry": 0.12}, "I1": {"Vzz_1e21_V_per_m2": 3.62, "asymmetry": 0.17, "Vzz_axis": "at 33° to its shortest bond (to Ra)", "isotope": "127I", "quadrupole_coupling_size_MHz": 60.1, "highest_NQR_line_MHz": 17.9}, "I2": {"Vzz_1e21_V_per_m2": -7.26, "asymmetry": 0.0, "Vzz_axis": "at 70° to its shortest bond (to Ra)", "isotope": "127I", "quadrupole_coupling_size_MHz": 121, "highest_NQR_line_MHz": 36.2}}}, "ground_state": {"method": "r²SCAN+rVV10", "program": "dft", "energy_above_hull_meV_per_atom": 57, "magnetic_order": "none"}, "notes_on_the_results": {"notes": ["By Löwdin's projections, I1's p orbital along the axis of Vzz holds 1.79 electrons, and the two across it 1.81 each on average; I2's p orbital along the axis of Vzz holds 1.83 electrons, and the two across it 1.77 each on average. These counts move charge from anions to cations, so they compare only between sites with like neighbours, and to about 0.03 electron. In our tests an imbalance of under 0.2 electron followed the gradient poorly."]}, "run_times": {"this_property": ["r²SCAN+rVV10 single point with electric field gradients (7 atoms, 108 k-points): 43 s on 4 vCPUs (Intel Xeon).", "r²SCAN+rVV10 single point (7 atoms, 108 k-points): 60 s on 4 vCPUs (Intel Xeon).", "Together these used 6.9 vCPU-minutes."]}}